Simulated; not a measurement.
{"formula": "LaBN2", "space_group": "P-1", "property": "surface energy and band edges", "of": {"face": "(0 0 1)", "termination": "LaN, with N at 0.32 Å beneath it as cut"}, "method": {"name": "r²SCAN on a slab, with HSE06 for the band edges that are marked so", "program": "dft", "known_error": "In our tests on ten faces, ionisation energies were on average 0.4 eV off in HSE06 and 0.8 in r²SCAN, and up to 1.1 and 1.7 too low (MgO), and seven faces' affinities 0.3 and 0.4 eV off on average, and up to 0.9 and 1.2; the surface energy is untested."}, "notes": ["The band edges are the crystal's own, and leave out the face's states in the gap.", "The cut breaks 24.3 La–N (2.49 to 2.88 Å) bonds per nm², besides 14.6 La–B (2.86 to 3.94 Å) and 14.6 La–La (3.59 to 4.04 Å) contacts, for the two new faces together.", "The slab is bare and stoichiometric. A learned potential (PET-OMat) chose its cut and starting positions, from which r²SCAN relaxed it, with its middle held. A reconstruction may have been missed.", "The remaining notes are on the crystal's structure and ground state.", "The gap in r²SCAN is typically 20 to 30% too narrow, by our tests."], "caution": "Some of these results are doubtful; see the notes after them.", "structure": {"cell": {"a": 6.613, "b": 6.929, "c": 7.817, "alpha": 105.95, "beta": 90.6, "gamma": 115.89}, "sites": [["La", "2i", 0.0332, 0.2826, 0.0782], ["La", "2i", 0.0394, 0.2852, 0.5627], ["La", "2i", 0.4436, 0.1629, 0.7979], ["B", "2i", 0.2342, 0.0809, 0.2744], ["B", "2i", 0.3984, 0.7095, 0.8269], ["B", "2i", 0.3987, 0.7215, 0.5143], ["N", "2i", 0.0125, 0.0169, 0.7516], ["N", "2i", 0.2625, 0.5909, 0.3402], ["N", "2i", 0.2665, 0.5548, 0.9212], ["N", "2i", 0.2723, 0.7149, 0.6709], ["N", "2i", 0.3535, 0.1401, 0.4559], ["N", "2i", 0.356, 0.1314, 0.1218]], "relaxed_in": "r²SCAN", "starting_structure": "a measured one from the Crystallography Open Database", "slab": {"atoms": 72, "thickness_A": 22.3, "surface_cell": {"a": 6.61, "b": 6.93, "gamma": 115.9}}}, "values": {"surface_energy_J_per_m2": 1.47, "ionisation_energy_eV": 2.96, "electron_affinity_eV": 0.49, "ionisation_energy_hse06_eV": 3.4, "electron_affinity_hse06_eV": 0.15, "gap_at_face_eV": 1.95, "empty_surface_states_below_conduction_bottom_eV": 0.52, "tensile_surface_stress_averaged_over_directions_N_per_m": -0.2, "outer_atoms_move_out_from_slab_middle_A": {"La": -0.11, "N": -0.47}}, "ground_state": {"method": "r²SCAN", "program": "dft", "energy_above_hull_meV_per_atom": 0, "magnetic_order": "none"}, "notes_on_the_results": {"notes": ["Relaxing moves N atoms by up to 1.1 Å, so the values are of a face that has rearranged, and may no longer end as it was cut.", "The lowest of the face's empty states lies only 1.01 eV under the vacuum level, and so may reach well outside the face.", "The remaining notes are on the crystal's structure and ground state.", "An estimate puts this formula's other structure higher. It rests on a stored DFT result in the DFT code's r²SCAN+rVV10, shifted by a fit to the scale of the DFT code's r²SCAN. Only the shift depends on a structure that a learned potential relaxed."]}, "run_times": {"this_property": ["The learned potential PET-OMat, first guess at the structure, which DFT may not use (24 atoms): 19 s on 4 vCPUs (Intel Xeon).", "The learned potential PET-OMat, screening and relaxations of candidate slabs, 3 runs (at most 128 atoms): from 2.5 min (1 face) to 14 min (15 faces) on 16 vCPUs, summing to 20 min.", "r²SCAN relaxation in a fixed cell, 10 runs (9 k-points, cell with vacuum): from 23 s (48 atoms, 6 steps) to 53 s (72 atoms, 8 steps) on 16 vCPUs (AMD EPYC), summing to 5.2 min.", "r²SCAN single point, 17 runs: from 7 s (24 atoms, 45 k-points) to 26 s (72 atoms, 12 k-points, cell with vacuum) on 16 vCPUs (AMD EPYC), summing to 4.7 min.", "r²SCAN single point (48 atoms, 4 k-points, cell with vacuum): 24 s on 4 vCPUs (AMD EPYC).", "r²SCAN single point with band energies, 6 runs: from 9 s (24 atoms, 48 k-points, bands at 1 k-point) to 60 s (72 atoms, 12 k-points, bands at 20 k-points, cell with vacuum) on 16 vCPUs (AMD EPYC), summing to 4.4 min.", "r²SCAN single point with band energies (24 atoms, 24 k-points, bands at 1 k-point): 14 s on 4 vCPUs (AMD EPYC).", "HSE06 single point with band energies (24 atoms, 48 k-points, bands at 3 k-points): 45 s on 16 vCPUs (AMD EPYC).", "HSE06 single point, 5 runs (48 atoms, 4 k-points, cell with vacuum): 9.3 to 24 min each on 16 vCPUs (AMD EPYC), summing to 92 min.", "Together these used 34 vCPU-hours.", "These runs were for 5 cuts of its faces together."]}}